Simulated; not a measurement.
{"formula": "AgF", "space_group": "Fm-3m", "property": "an insulator's gap by self-consistent GW, with excitons in the screening", "method": {"name": "QSGW with the vertex, starting from the crystal as relaxed in HSE06", "program": "VASP 6.6.1; our DFT code", "as_run": ["QSGW with the vertex, by VASP on top of our DFT code's G₀W₀, on the structure that HSE06 relaxed in our DFT code, without spin–orbit coupling or phonons. Starting from HSE06, the levels and orbitals are iterated in both G and the screening, first plainly and then with the attraction between electrons and holes in the screening."], "by_quantity": ["band gap, least direct gap: QSGW with the vertex"], "in_general": "Quasiparticle self-consistent GW, with a vertex that adds the attraction between electrons and holes to its screening, and so removes most of plain QSGW's excess. A like method missed measured gaps by 0.3 eV on average over 101 crystals (Großmann and colleagues, 2025). Spin–orbit coupling and phonons, which both narrow gaps, are left out. Our DFT code calculates the first step and VASP the further cycles. Our own scripts extrapolate the first step in plane waves and k-points, add the cycles' change, corrected for their coarse mesh, and interpolate onto denser bands.", "caveats": ["The vertex's step is from 64 k-points, with 9 filled bands and 17 empty ones. The numerical error is about ±0.27 eV, its largest part from the vertex's bands and cycles."]}, "notes": ["The attraction between electrons and holes makes the electrons screen more strongly, and that is what narrows the gap."], "structure": {"cell": {"a": 5}, "sites": [["Ag", "4a", 0, 0, 0], ["F", "4b", 0.5, 0.5, 0.5]], "relaxed_in": "HSE06", "starting_structure": "a measured one from the Crystallography Open Database"}, "values": {"band_gap_by_QSGW_with_the_vertex_in_eV": 3.34, "least_direct_gap_by_QSGW_with_the_vertex_in_eV": 4.85}, "notes_on_the_results": {"notes": ["QSGW with the vertex, by VASP on top of our DFT code's G₀W₀, on the structure that HSE06 relaxed in our DFT code, without spin–orbit coupling or phonons. Starting from HSE06, the levels and orbitals are iterated in both G and the screening, first plainly and then with the attraction between electrons and holes in the screening.", "Band gap by QSGW with the vertex: 3.34 eV, indirect, from L to Γ. The least direct gap is 4.85 eV, at Γ.", "Between the two edge states HSE06 gives a gap of 1.49 eV, one step of GW from it gives 2.75, QSGW gives 4.18 and QSGW with the vertex gives 3.34."], "on_the_method": {"uncertainty_of_the_calculation": {"band gap": "0.27 eV"}}}, "run_times": {"this_calculation": ["Our DFT code, G₀W₀@HSE06 quasiparticle energies with their ground state, 3 runs (2 atoms, 84 bands, 100 eV screening cutoff): from 7 s (16 k-points) to 94 s (8×8×8 k-mesh) on 4 vCPUs (Intel Xeon), summing to 2.5 min.", "Our DFT code, G₀W₀@HSE06 quasiparticle energies with their ground state, 3 runs (2 atoms, 16 k-points): from 14 s (311 bands, 260 eV screening cutoff) to 85 s (1,056 bands, 600 eV screening cutoff) on 16 vCPUs (Intel Xeon), summing to 2.2 min.", "Our DFT code, r²SCAN single point with band energies (2 atoms, 11×11×11 k-mesh, bands at 38 k-points): 2 s on 4 vCPUs (Intel Xeon)."]}}